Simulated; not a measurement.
{"formula": "RuNbO4", "space_group": "I4_1md", "property": "magnetic moments under pressure", "method": {"name": "r²SCAN, from cells of slightly less and more volume with the shape and atoms relaxed, at 0 K", "program": "dft", "known_error": "In our tests of r²SCAN on three strongly magnetic metals, the net moment's fall with pressure was within 12% of the measured one in two of them, but three times too small in YFe₂, and in 29 crystals whose d ln m/d ln V was 1 or more, another meta-GGA found no magnetic order in half, and typically differed by a factor of two in the rest."}, "notes": ["The remaining notes are on the crystal's structure and ground state.", "Without a U, r²SCAN can turn an insulating oxide or halide with moments into a metal.", "r²SCAN can give a metal moments that are too large, or that the real one lacks, and can choose the wrong order."], "caution": "The crystal's structure or ground state is in some doubt; see the notes after the results.", "structure": {"cell": {"a": 6.793, "c": 5.811}, "sites": [["Ru", "4a", 0, 0, 0], ["Nb", "4a", 0, 0, 0.4724], ["O", "8b", 0, 0.2008, 0.7389], ["O", "8b", 0, 0.2126, 0.2523]], "relaxed_in": "r²SCAN", "starting_structure": "a calculated one from the Alexandria database"}, "values": {"log_moment_slope_with_log_volume": 0.13, "hydrostatic_bulk_modulus_GPa": 251}, "ground_state": {"method": "r²SCAN", "program": "dft", "energy_above_hull_meV_per_atom": 18, "magnetic_order": "ferromagnetic"}, "notes_on_the_results": {"notes": ["With 2% less and more volume (steps of 0.02 in ln V), and the shape and atoms relaxed, in the same magnetic order, the pressure changes by +5.27 and −4.76 GPa, which is a bulk modulus of 251 GPa. Each 1% of volume changes a by 0.28% and c by 0.43%.", "The integral of the spin density's size, which is 0.18 μB per atom, changes by −0.26% when squeezed and by +0.24% when stretched, so d ln m/d ln V is 0.13. The net moment doesn't change.", "The remaining notes are on the crystal's structure and ground state.", "The ground state leaves out spin–orbit coupling, which is strong on Ru, and can change or remove the moments, and with them the order and any gap."]}, "run_times": {"this_property": ["r²SCAN relaxation in a fixed cell, 5 runs (12 atoms, 9×9×9 k-mesh, spin-polarised): from 14 s (2 steps) to 39 s (5 steps) on 16 vCPUs (AMD EPYC), summing to 2.2 min."]}}